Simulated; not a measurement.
{"formula": "VSiF6", "space_group": "R-3", "property": "band gap", "method": {"name": "HSE06, without phonons or spin–orbit coupling", "program": "dft", "known_error": "In our tests on 44 magnetic insulators of 3d metals, HSE06 missed the measured gap, mostly an edge of absorption, by 0.7 eV on average, and was usually too wide."}, "notes": ["The least direct gap is taken within one spin.", "Excitations within a partly filled d shell can absorb light far below this gap.", "Coordinates of k are in the reciprocal axes of the conventional cell.", "The remaining notes are on the crystal's structure and ground state.", "r²SCAN+U can choose the wrong magnetic order, or give one to a crystal that really has none."], "caution": "The crystal's structure or ground state is in some doubt; see the notes after the results.", "structure": {"cell": {"a": 4.933, "c": 13.118}, "sites": [["V", "3a", 0, 0, 0], ["Si", "3b", 0, 0, 0.5], ["F", "18f", 0.027, 0.2925, 0.5744]], "relaxed_in": "r²SCAN+U (U = 1 eV on V)", "starting_structure": "a calculated one from the Alexandria database"}, "values": {"band_gap_eV": 5.02, "gap_type": "indirect", "valence_top_at": "zone-boundary point k = (0, 0, 1.5)", "conduction_bottom_at": "Γ", "least_direct_gap_eV": 5.06, "least_direct_gap_at": "Γ", "sizes_of_the_largest_moments_within_atomic_spheres_μB": {"V": 2.32}}, "ground_state": {"method": "r²SCAN+U", "program": "dft", "energy_above_hull_meV_per_atom": 0, "band_gap_eV": 3.82, "magnetic_order": "ferromagnetic", "kind_of_order_is_decided_in_this_method": false}, "notes_on_the_results": {"notes": ["Both edges belong to the majority spin.", "The remaining notes are on the crystal's structure and ground state.", "The magnetic order is undecided, since the lowest states are too close to rank with confidence.", "The gap depends on the order: in r²SCAN+U and on the same k-points, another state, with opposed spins and no net moment, has a gap that is 0.12 eV wider."]}, "run_times": {"this_property": ["HSE06 single point (8 atoms, 4×4×4 k-mesh, spin-polarised): 12 s on 16 vCPUs (AMD EPYC)."]}}